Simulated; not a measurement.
{"formula": "Na2ClF", "space_group": "P4/nmm", "property": "effective masses", "method": {"name": "r²SCAN without spin–orbit coupling or phonons, as the bare bands' conductivity masses, averaged over each edge's carriers at 300 K", "program": "The DFT code and BoltzTraP2 26.3.1", "known_error": "We have no test on bands as narrow as its holes', whose masses depend strongly on the functional, and whose real carriers often hop as small polarons, while in our tests the electrons' masses of 12 semiconductors were 8% off HSE06's."}, "notes": ["A carrier's mass is the harmonic mean over directions.", "The distance to the next band is the least at one k-point, among the states within 0.1 eV of the edge.", "The remaining notes are on the crystal's structure and ground state.", "The gap of a halide in r²SCAN is typically 25 to 35% too narrow, by our tests."], "structure": {"origin_choice": 2, "cell": {"a": 4.159, "c": 8.354}, "sites": [["Na", "2a", 0.75, 0.25, 0], ["Na", "2c", 0.25, 0.25, 0.3475], ["Cl", "2c", 0.25, 0.25, 0.6754], ["F", "2c", 0.25, 0.25, 0.0855]], "relaxed_in": "r²SCAN", "starting_structure": "a calculated one from the Alexandria database"}, "values": {"electron_mass_mₑ": 0.47, "electron_masses_by_direction_mₑ": {"in the ab plane": 0.46, "along c": 0.5}, "electron_density_of_states_mass_mₑ": 0.47, "effective_density_of_conduction_states_at_300_K_per_cm3": 8.1e+18, "conduction_bottom_at": "Γ", "distance_to_the_next_conduction_band_eV": 2.07, "hole_mass_mₑ": 5.0, "hole_masses_by_direction_mₑ": {"in the ab plane": 3.5, "along c": 32}, "hole_density_of_states_mass_mₑ": 12, "effective_density_of_valence_states_at_300_K_per_cm3": 1e+21, "valence_top_at": "Z", "distance_to_the_next_valence_band_eV": 0.0}, "ground_state": {"method": "r²SCAN", "program": "dft", "energy_above_hull_meV_per_atom": 51, "magnetic_order": "none"}, "notes_on_the_results": {"notes": ["Two bands meet at the valence top, to within 5 meV."]}, "run_times": {"this_property": ["r²SCAN single point with band energies, 4 runs (8 atoms, 64 k-points): from 5 s (bands at 1 k-point) to 16 s (bands at 197 k-points) on 4 vCPUs (Intel Xeon), summing to 35 s.", "r²SCAN single point with band energies, 3 runs (8 atoms, 64 k-points): from 3 s to 6 s (both of those: bands at 320 k-points) on 16 vCPUs, summing to 15 s.", "BoltzTraP2, band interpolation and Boltzmann transport (8 atoms, 6 bands, 496 irreducible k-points): 25 s on 4 vCPUs (AMD EPYC).", "Together these used 8.0 vCPU-minutes."]}}